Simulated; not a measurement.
{"material": "amorphous SiO₂/largely crystalline HfO₂ with an oxide layer of 75% La and 25% B", "family": "dipole layers between amorphous silica and largely crystalline hafnia", "design": {"dopant": "B", "codopant": "La", "share": 75}, "added_cations_1e14_per_cm2": {"B": 1.81, "La": 5.44}, "method": "Learned potentials made this structure. NEP89 quenched the two films, and PET-MAD relaxed them, and then, with every mass set to 25 u, melted the middle of the stack at 5000 K, held it at 3200 K for 4.5 ps, cooled it to 1400 K in 9 ps and then to 100 K, and relaxed it. r²SCAN at 500 eV (PAW, Γ point, dipole correction) then relaxed it for up to 12 steps, towards 0.12 eV/Å. Atoms tagged 0 stayed where the potentials put them, and those tagged 2 moved as one body. The undoped stacks' and crystalline oxides' values were calculated beforehand in the DFT code, with the same PAW files. A threshold shift is the vacuum step of a blank, which is the same stack with a layer of HfO₂, less this stack's.", "check_against_measurements": "This method missed its check: for six elements, differences between mean shifts were 0.32 V off, where 0.25 was allowed and predicting no change gives 0.44. That supports a large change's direction, and not its size. The other quantities are unchecked.", "limits": "There is no silicon channel, gate metal or fixed charge, and the layer was put at the interface by hand. The potentials have no explicit long-range electrostatics. PET-MAD's energies favour large dipoles more than r²SCAN's do, so it probably exaggerates differences between layers. The slab's free faces can set its gap. The melt's height is fixed by an assumed volume for each oxide, which the added thickness mostly repeats.", "note": "This is one small glass. Its step scatters from glass to glass by 0.6 to 1.2 V, depending on the layer, so only the mean of many is a prediction. A state's shares are as the DFT code divides it among the atoms, and another division would give other shares.", "zero_of_the_shifts": "The blank only adds HfO₂ to HfO₂, which should shift nothing, yet its vacuum step lies 0.26 ± 0.05 V from that of the stack with no layer, for an unknown cause. So the zero of these shifts is unsure by about that much, and those from the blank were mostly more negative than the measured ones.", "threshold_shift_of_all_cells_V": {"mean": -0.609, "standard_error": 0.068, "cells": 127, "mean_from_the_stack_with_no_layer": -0.345}, "r2SCAN": {"vacuum_step_hafnia_less_silica_eV": -0.75, "slab_gap_eV": 4.399, "highest_filled_state_shares": {"O": 0.95, "Si": 0.0, "Hf": 0.04, "La": 0.01, "B": 0.0}, "lowest_empty_state_shares": {"O": 0.57, "Si": 0.33, "Hf": 0.03, "La": 0.06, "B": 0.0}, "threshold_shift_V": -0.751, "largest_force_left_eV_per_angstrom": 0.423, "dopants": {"B": {"effective_coordination_number": 2.99, "oxygen_bond_angstrom": 1.383, "share_of_its_oxygens_on_Si": 0.17, "share_of_its_oxygens_on_Hf": 0.67}, "La": {"effective_coordination_number": 5.07, "oxygen_bond_angstrom": 2.398, "share_of_its_oxygens_on_Si": 0.27, "share_of_its_oxygens_on_Hf": 0.73}}, "Si_O_Si_bridges": 41, "oxygens_on_one_Si": 13, "O_O_bonds": 0}, "structure_from_the_learned_potentials": {"cell_angstrom": [10.5, 10.5, 29.0], "elements": "O Si O O O O Si O O O Si O O O Si O O Si O Si O Si O O O Si O Si Si O Si Si O O O O Si O O O O O Si O O O O O Si Si Si Si O O O O O O O O Si O O Si Si Si O O Si O Si O O Hf O Hf Hf Hf Hf O Hf O Hf Hf O O Hf O Hf O Hf O Hf O O Hf O O O Hf O Hf O O O O O O O O O O Hf O O O O O O O O O O O Hf Hf Hf O Hf O O Hf O O O O Hf O Hf O Hf O O O La O O La O O O O O La O O La B O B La O La O", "tags": "01010000100110100100010101110100001000111101111011010101101111101001001111221122122112121211222211111221222112212122211112221221111212111222212111111111111111111111", "positions_angstrom": [[2.121, 7.28, 5.026], [6.478, 9.582, 9.416], [10.264, 1.556, 7.761], [2.471, 9.588, 18.369], [2.691, 8.242, 7.516], [8.355, 8.876, 6.581], [4.831, 10.38, 5.91], [0.05, 10.174, 5.8], [6.536, 1.278, 11.593], [6.27, 8.581, 8.149], [0.687, 0.964, 6.537], [2.516, 9.209, 10.506], [1.286, 2.684, 9.872], [10.127, 7.461, 5.397], [2.214, 7.681, 10.931], [0.096, 8.623, 7.813], [5.405, 4.219, 6.176], [5.611, 4.827, 9.848], [1.073, 3.748, 7.366], [0.381, 2.865, 8.52], [3.674, 9.359, 5.331], [0.08, 3.467, 10.744], [3.021, 3.514, 5.503], [6.6, 0.722, 8.988], [0.8, 4.905, 5.042], [5.16, 0.416, 15.141], [6.306, 3.314, 9.656], [2.776, 0.711, 13.443], [0.868, 6.426, 5.61], [1.689, 1.851, 13.143], [1.425, 3.586, 5.791], [3.498, 0.993, 8.132], [4.831, 1.484, 5.436], [4.603, 10.494, 7.502], [3.717, 0.336, 12.182], [6.742, 6.724, 6.419], [9.913, 8.779, 6.351], [4.023, 2.496, 7.734], [3.532, 0.95, 9.715], [0.122, 3.68, 14.22], [0.232, 7.891, 14.444], [7.629, 9.339, 10.476], [6.857, 8.356, 6.663], [4.305, 4.539, 10.793], [3.571, 6.904, 11.28], [0.454, 4.883, 11.328], [5.317, 5.678, 12.926], [1.055, 6.288, 7.229], [3.927, 5.512, 12.082], [6.754, 6.184, 12.287], [1.317, 7.613, 8.118], [1.673, 8.307, 13.859], [0.813, 2.128, 5.388], [9.627, 3.528, 9.384], [2.126, 0.716, 7.28], [3.851, 1.222, 14.52], [1.925, 9.898, 13.843], [6.137, 9.443, 5.667], [9.964, 2.492, 11.916], [1.388, 7.145, 9.66], [3.726, 10.218, 10.723], [6.623, 5.781, 10.678], [2.782, 5.151, 13.151], [5.452, 5.758, 6.789], [6.505, 1.825, 10.139], [3.242, 7.932, 5.998], [4.287, 6.706, 6.182], [5.152, 9.498, 10.438], [4.372, 2.923, 6.191], [5.309, 5.519, 8.396], [0.144, 2.302, 13.38], [8.023, 5.479, 12.945], [4.56, 4.765, 20.096], [7.856, 5.686, 18.443], [2.589, 3.376, 21.953], [4.339, 4.79, 22.439], [4.211, 0.361, 18.526], [9.558, 3.108, 19.793], [4.339, 10.038, 22.452], [6.093, 5.902, 22.158], [6.188, 8.352, 19.927], [9.588, 3.373, 21.957], [0.839, 4.788, 22.439], [2.574, 8.223, 19.861], [5.711, 1.701, 18.123], [2.589, 0.65, 22.156], [9.575, 8.316, 19.885], [4.338, 8.664, 23.924], [0.859, 0.379, 18.75], [7.835, 3.415, 23.911], [6.913, 9.721, 12.386], [4.265, 2.083, 20.026], [9.59, 2.122, 23.54], [2.588, 8.624, 21.969], [4.336, 3.418, 23.909], [0.84, 10.036, 22.452], [9.968, 1.714, 17.985], [9.717, 6.872, 18.28], [2.498, 1.562, 18.17], [0.988, 5.779, 18.601], [7.851, 7.156, 19.898], [7.841, 4.788, 22.442], [0.839, 6.222, 23.97], [7.847, 9.651, 20.285], [4.34, 0.979, 23.969], [6.086, 3.378, 21.955], [6.087, 8.626, 21.969], [0.8, 1.908, 20.142], [6.257, 1.541, 15.503], [0.84, 0.978, 23.97], [0.842, 3.417, 23.909], [1.004, 5.632, 16.26], [2.589, 7.369, 23.548], [5.721, 9.771, 14.135], [7.845, 6.222, 23.972], [9.589, 0.645, 22.161], [6.091, 0.651, 22.158], [0.807, 4.508, 20.31], [7.5, 6.838, 16.718], [7.86, 1.979, 19.74], [6.02, 9.322, 18.21], [9.59, 5.9, 22.154], [9.587, 8.622, 21.967], [4.339, 6.223, 23.968], [6.14, 3.06, 19.742], [7.838, 10.036, 22.454], [6.09, 2.126, 23.539], [7.855, 4.491, 20.278], [2.472, 3.017, 19.834], [4.357, 9.736, 20.244], [2.632, 6.871, 18.368], [2.59, 2.127, 23.538], [4.341, 7.153, 20.4], [2.588, 5.902, 22.153], [2.164, 4.125, 18.231], [0.797, 9.716, 20.373], [2.746, 5.538, 15.179], [7.84, 0.977, 23.974], [9.591, 7.368, 23.548], [0.839, 8.664, 23.924], [6.091, 7.371, 23.55], [0.828, 7.204, 20.156], [7.834, 8.662, 23.925], [6.578, 4.111, 18.026], [10.199, 5.751, 13.193], [9.949, 1.254, 14.425], [9.816, 9.517, 18.22], [7.791, 0.584, 17.803], [1.365, 7.72, 12.313], [4.505, 10.22, 16.469], [8.709, 10.177, 15.689], [6.845, 7.767, 12.561], [8.537, 10.216, 13.309], [5.07, 3.382, 16.339], [9.596, 4.37, 18.201], [2.884, 3.598, 15.614], [9.475, 8.007, 16.313], [4.794, 6.064, 19.68], [2.874, 7.587, 14.642], [9.028, 0.203, 14.479], [0.801, 3.166, 16.492], [5.715, 6.49, 18.73], [5.32, 7.782, 16.374], [4.541, 5.701, 15.966]]}, "structure_after_r2SCAN": {"cell_angstrom": [10.5, 10.5, 29.0], "elements": "O Si O O O O Si O O O Si O O O Si O O Si O Si O Si O O O Si O Si Si O Si Si O O O O Si O O O O O Si O O O O O Si Si Si Si O O O O O O O O Si O O Si Si Si O O Si O Si O O Hf O Hf Hf Hf Hf O Hf O Hf Hf O O Hf O Hf O Hf O Hf O O Hf O O O Hf O Hf O O O O O O O O O O Hf O O O O O O O O O O O Hf Hf Hf O Hf O O Hf O O O O Hf O Hf O Hf O O O La O O La O O O O O La O O La B O B La O La O", "tags": "01010000100110100100010101110100001000111101111011010101101111101001001111221122122112121211222211111221222112212122211112221221111212111222212111111111111111111111", "positions_angstrom": [[2.121, 7.28, 5.026], [6.568, 9.618, 9.397], [10.264, 1.556, 7.761], [3.81, 9.708, 18.488], [2.691, 8.242, 7.516], [8.355, 8.876, 6.581], [4.831, 10.38, 5.91], [0.05, 10.174, 5.8], [6.986, 1.363, 11.499], [6.27, 8.581, 8.149], [0.687, 0.964, 6.537], [2.713, 9.186, 10.426], [1.375, 2.642, 9.81], [10.127, 7.461, 5.397], [2.336, 7.67, 10.806], [0.096, 8.623, 7.813], [5.405, 4.219, 6.176], [5.738, 4.838, 9.823], [1.073, 3.748, 7.366], [0.381, 2.865, 8.52], [3.674, 9.359, 5.331], [0.275, 3.436, 10.779], [3.021, 3.514, 5.503], [6.697, 0.752, 8.916], [0.8, 4.905, 5.042], [5.441, 0.583, 15.129], [6.493, 3.362, 9.584], [2.803, 0.566, 13.596], [0.868, 6.426, 5.61], [1.875, 1.885, 13.531], [1.425, 3.586, 5.791], [3.498, 0.993, 8.132], [4.831, 1.484, 5.436], [4.603, 10.494, 7.502], [3.683, 0.354, 12.249], [6.742, 6.724, 6.419], [9.913, 8.779, 6.351], [4.023, 2.496, 7.734], [3.577, 0.968, 9.72], [0.327, 3.768, 14.407], [0.605, 7.517, 14.387], [7.801, 9.362, 10.356], [6.857, 8.356, 6.663], [4.482, 4.457, 10.798], [3.663, 6.828, 11.065], [0.674, 4.879, 11.256], [5.377, 5.864, 12.855], [1.055, 6.288, 7.229], [4.035, 5.515, 11.977], [6.857, 6.273, 12.237], [1.317, 7.613, 8.118], [1.859, 8.219, 13.644], [0.813, 2.128, 5.388], [9.692, 3.48, 9.492], [2.126, 0.716, 7.28], [3.775, 0.667, 14.875], [1.729, 9.838, 13.756], [6.137, 9.443, 5.667], [10.261, 2.552, 12.066], [1.386, 7.151, 9.632], [3.831, 10.274, 10.766], [6.695, 5.871, 10.623], [2.951, 5.209, 13.105], [5.452, 5.758, 6.789], [6.791, 1.879, 10.05], [3.242, 7.932, 5.998], [4.287, 6.706, 6.182], [5.304, 9.643, 10.495], [4.372, 2.923, 6.191], [5.309, 5.519, 8.396], [0.317, 2.369, 13.592], [8.062, 5.45, 12.87], [5.846, 4.906, 20.206], [9.144, 5.768, 18.585], [3.934, 3.503, 22.042], [5.685, 4.917, 22.528], [5.58, 0.467, 18.579], [10.929, 3.229, 19.878], [5.684, 10.164, 22.541], [7.439, 6.029, 22.248], [7.495, 8.463, 20.035], [10.933, 3.499, 22.046], [2.184, 4.914, 22.528], [3.921, 8.374, 19.984], [7.124, 1.745, 18.183], [3.934, 0.777, 22.245], [10.934, 8.417, 19.988], [5.683, 8.79, 24.013], [2.242, 0.524, 18.822], [9.18, 3.541, 24.001], [7.303, 9.81, 12.342], [5.628, 2.252, 20.061], [10.935, 2.248, 23.63], [3.934, 8.751, 22.058], [5.681, 3.545, 23.999], [2.186, 10.162, 22.541], [11.341, 1.834, 18.028], [11.029, 6.947, 18.46], [3.902, 1.706, 18.244], [2.39, 5.929, 18.66], [9.16, 7.291, 20.009], [9.186, 4.915, 22.531], [2.184, 6.349, 24.059], [9.178, 9.785, 20.33], [5.685, 1.106, 24.058], [7.432, 3.504, 22.044], [7.432, 8.752, 22.058], [2.166, 2.038, 20.214], [6.053, 2.046, 15.305], [2.185, 1.104, 24.06], [2.187, 3.543, 23.999], [2.188, 5.919, 16.442], [3.935, 7.496, 23.637], [6.11, 10.204, 13.923], [9.19, 6.348, 24.062], [10.934, 0.772, 22.25], [7.437, 0.777, 22.248], [2.175, 4.63, 20.346], [8.784, 6.9, 16.857], [9.244, 2.114, 19.86], [7.275, 9.428, 18.306], [10.936, 6.027, 22.244], [10.933, 8.748, 22.057], [5.684, 6.35, 24.057], [7.502, 3.162, 19.814], [9.183, 10.162, 22.543], [7.435, 2.252, 23.629], [9.201, 4.612, 20.376], [3.825, 3.163, 19.896], [5.705, 9.886, 20.346], [4.056, 6.99, 18.522], [3.935, 2.253, 23.627], [5.679, 7.289, 20.564], [3.933, 6.029, 22.243], [3.585, 4.253, 18.23], [2.131, 9.858, 20.459], [3.656, 5.86, 15.017], [9.185, 1.103, 24.063], [10.936, 7.495, 23.637], [2.185, 8.79, 24.013], [7.436, 7.498, 23.639], [2.19, 7.334, 20.24], [9.18, 8.789, 24.015], [7.81, 4.256, 18.155], [10.267, 5.691, 13.104], [10.002, 1.336, 14.538], [11.193, 9.631, 18.314], [9.149, 0.597, 18.059], [1.444, 7.715, 12.14], [5.607, 10.232, 16.536], [9.282, 9.933, 15.757], [7.057, 7.845, 12.53], [8.945, 10.072, 13.358], [5.702, 3.731, 16.733], [10.871, 4.461, 18.264], [3.745, 3.894, 15.444], [10.715, 8.067, 16.493], [6.082, 6.206, 19.807], [3.26, 7.756, 14.251], [9.39, 0.076, 14.547], [1.778, 3.433, 16.425], [6.993, 6.632, 18.84], [6.638, 7.907, 16.524], [5.427, 6.066, 15.897]]}, "run_times": ["melt and quench of 2 cells with the learned potential PET-MAD, 64 runs (164 atoms): 2,073 to 5,187 s each on 4 vCPUs (AMD EPYC, Intel Xeon).", "r²SCAN relaxation, 127 runs (164 atoms): 141 to 1,256 s each on 16 vCPUs (AMD EPYC, Intel Xeon).", "HSE06 single point, 4 runs (164 atoms): 614 to 1,033 s each on 16 vCPUs (Intel Xeon)."]}